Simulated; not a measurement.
{"formula": "Fe6O7F5", "space_group": "P1", "property": "Bader charges", "method": {"name": "r²SCAN+U (U = 2.5 eV on Fe), with Bader's analysis of the density", "program": "our DFT code", "known_error": "In our tests on over 100 crystals, our DFT code's and VASP's mean charges of an element differed by 0.01 e in the median, and by about 0.3 e at most, in perchlorates, where our DFT code's match a calculation with all the electrons."}, "notes": ["Sites are numbered by element in the order of the structure's list, and are given only where an element's atoms differ by 0.05 e or more.", "A Bader charge is not an oxidation state: in a salt it's usually smaller, and in an alloy it also counts how the atoms share the space.", "Our own script averages the atoms' charges, and gives any maximum of the density on a bond between two like atoms of a non-metal or metalloid to those atoms.", "The remaining notes are on the crystal's structure and ground state.", "In our tests on oxides, the gap in r²SCAN with a U missed measured ones by 0.5 eV on average, and was about as often too wide as too narrow.", "r²SCAN+U can choose the wrong magnetic order, or give one to a crystal that really has none."], "structure": {"cell": {"a": 4.58, "b": 5.578, "c": 7.596, "alpha": 86.05, "beta": 89.82, "gamma": 88.02}, "sites": [["Fe", "1a", 0, 0, 0], ["Fe", "1a", -0.0089, 0.6931, 0.3657], ["Fe", "1a", 0.0198, 0.3467, 0.6981], ["Fe", "1a", 0.5139, 0.8443, 0.6815], ["Fe", "1a", 0.547, 0.1663, 0.3393], ["Fe", "1a", 0.5839, 0.5194, 0.0295], ["O", "1a", 0.2377, 0.0433, 0.7796], ["O", "1a", 0.3405, 0.8856, 0.4622], ["O", "1a", 0.7093, 0.8068, 0.9058], ["O", "1a", 0.7305, 0.4726, 0.2611], ["O", "1a", 0.8249, 0.3031, 0.9154], ["O", "1a", 0.8358, 0.975, 0.2411], ["O", "1a", 0.8145, 0.649, 0.5968], ["F", "1a", 0.2272, 0.7048, 0.1179], ["F", "1a", 0.2319, 0.3849, 0.4601], ["F", "1a", 0.3235, 0.2188, 0.1171], ["F", "1a", 0.3211, 0.5422, 0.7944], ["F", "1a", 0.737, 0.1508, 0.579]], "relaxed_in": "r²SCAN+U (U = 2.5 eV on Fe)", "starting_structure": "a calculated one from the Materials Project"}, "values": {"mean_charges_e": {"Fe": 1.99, "O": -1.15, "F": -0.78}, "charges_of_unlike_sites_e": {"O1": -1.12, "O2": -1.1, "O3": -1.14, "O4": -1.19, "O5": -1.17, "O6": -1.18, "O7": -1.14}, "mean_basin_volumes_Å3": {"Fe": 7.6, "O": 12.7, "F": 11.9}}, "ground_state": {"method": "r²SCAN+U", "program": "our DFT code", "energy_above_hull_meV_per_atom": 68, "magnetic_order": "ferrimagnetic"}, "notes_on_the_results": {"notes": ["The remaining notes are on the crystal's structure and ground state.", "Another structure of this formula, one from the Materials Project in space group Pm, lies 21 meV per atom below the crystal."]}, "run_times": {"this_property": ["Our DFT code, r²SCAN+U single point with Bader charges (18 atoms, 192 k-points, spin-polarised): 1.9 min on 16 vCPUs (Intel Xeon)."]}}